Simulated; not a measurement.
{"formula": "HgCdTe2", "space_group": "P3m1", "property": "point defect", "of": {"defect": "F on Te's site", "site": ["Te", "1a", 0, 0, 0.3747]}, "method": {"name": "r²SCAN+rVV10 supercell at one k-point, searched from several starting structures in PBEsol, corrected for its size, and set against HSE06's band edges", "program": "VASP 6.6.1, with our DFT code for the band edges and the permittivity, and pydefect 0.10.1 for the correction", "known_error": "Twenty donors' levels were 0.15 eV from measured ones on average, but the seven deeper than 0.1 eV were 0.4 off and the worst 1.4; formation energies were 0.5 eV off for Schottky and Frenkel pairs, nearly all in halides, and a like calculation of neutral oxygen vacancies was 0.8 eV off."}, "notes": ["Charges from +1 to −1 were calculated, in a supercell of 48 atoms whose images lie 11.9 Å apart. There, at one mean-value k-point, away from Γ, VASP relaxed 15 defect structures with PBEsol, and then, with r²SCAN+rVV10, the best at each charge that the defect held. A relaxation stops, often at its first step in the second functional, once it is predicted to gain under 4 meV more in the first or 8 meV in the second, and that gain is counted. One that runs out of steps may have up to 50 meV left. The size correction (after Kumagai and Oba) uses a static permittivity of 14.0 to 14.4 by axis, from our DFT code's perturbation theory with r²SCAN. That functional gives this crystal a direct gap of only 0.24 eV, so the permittivity is a rough one, from a coarse k-mesh that avoids the points of high symmetry. Of two sites it is on the one that is lowest at a charge of +1, by 0.11 eV in PBEsol. Its other charges were started only there, and on another site its levels may differ.", "F₂ is taken as no richer than at 1000 K and 1 bar, and all else is at 0 K.", "The remaining notes are on the crystal's structure and ground state.", "With spin–orbit coupling a gap in r²SCAN+rVV10 is usually too narrow, so it needn't be nearer the real one than the gap without."], "caution": "Some of these results are doubtful; see the notes after them.", "values": {"host_band_gap_eV": 0.61, "stable_charges": [1, -1], "further_charges_may_be_stable": true, "transition_levels": [{"charges": "+1/-1", "above_valence_band_eV": 0.58, "below_conduction_band_eV": 0.04}], "formation_energy_with_fermi_level_at_valence_band_top_eV": {"+1": 0.93, "-1": 2.08}, "formation_energy_with_fermi_level_in_mid_gap_eV": 1.23, "growth_for_these_energies": {"favours_the_defect": "most", "chemical_potentials_from_elements_at_0_K_eV": {"F": -3.44, "Te": -0.32}, "in_equilibrium_with": ["the phases into which the crystal would decompose, in its place", "elemental Hg", "solid CdTe from the Materials Project", "solid HgTe from the Materials Project", "solid CdF₂ from the Materials Project"]}}, "structure": {"cell": {"a": 4.606, "c": 7.556}, "sites": [["Hg", "1a", 0, 0, 0], ["Cd", "1b", "1/3", "2/3", 0.4985], ["Te", "1a", 0, 0, 0.3747], ["Te", "1b", "1/3", "2/3", 0.8731]], "relaxed_in": "r²SCAN+rVV10", "starting_structure": "a calculated one from the Open Quantum Materials Database"}, "ground_state": {"method": "r²SCAN+rVV10", "program": "our DFT code", "energy_above_hull_meV_per_atom": 9, "magnetic_order": "none"}, "notes_on_the_results": {"notes": ["Aligned by the mean electrostatic potential, HSE06's valence-band top lies 0.20 eV below r²SCAN+rVV10's, and its conduction-band bottom 0.21 eV above r²SCAN+rVV10's, whose gap is 0.20 eV with the supercell's settings. Spin–orbit coupling is left out, and may narrow that gap by up to a few tenths of an eV. Unless it is said below, a deep level stays put while those edges move, so its depth changes by that edge's shift.", "The level (+1/−1) takes more than one electron at once, but there the charge 0 lies 0.03 eV higher by a hydrogen-like estimate, so near that a negative U isn't shown.", "At a charge of +1, it has 2 Cd at 2.20 Å, where Te had 3 Cd at 2.82 Å and 1 Hg at 2.83 Å (of which 1 Hg is now 4.15 Å away and 1 Cd is now 3.96 Å away), and lies 0.9 Å off the site, and one Hg atom has moved 0.7 Å away from the defect's site. At a charge of −1, it has 2 Cd at 2.22 Å and 1 Hg at 2.75 Å, where Te had 3 Cd at 2.82 Å and 1 Hg at 2.83 Å (of which 1 Cd is now 4.08 Å away), and lies 1.4 Å off the site, and one Hg atom has moved 2.0 Å towards the defect's site.", "These energies put the crystal 9 meV per atom above its competing phases of other formulas, which is within the functional's error, so it is taken as level with them, which narrows the chemical potentials' range or fixes them.", "The level (+1/−1) lies so near the conduction-band bottom that the charge −1 may not be stable. Only the nearest neighbours are listed, so longer bonds may be left out.", "Another form of this crystal is 5 meV per atom lower, so this one may be unstable to a distortion that this supercell can't hold.", "The remaining notes are on the crystal's structure and ground state.", "In r²SCAN+rVV10, a gap as narrow as this crystal's is often half the real one, or less."]}, "run_times": {"this_property": ["Our DFT code, r²SCAN single point, 2 runs (4 atoms): 4 s (75 k-points) and 8 s (320 k-points) on 4 vCPUs (AMD EPYC).", "Our DFT code, r²SCAN single point with band energies, 4 runs (4 atoms, 196 k-points): from 7 s (bands at 7 k-points) to 11 s (bands at 117 k-points) on 4 vCPUs (AMD EPYC), summing to 35 s.", "Our DFT code, HSE06 single point (4 atoms, 144 k-points): 26 s on 16 vCPUs (AMD EPYC).", "Our DFT code, HSE06 single point with band energies (4 atoms, 144 k-points, bands at 4 k-points): 45 s on 16 vCPUs (AMD EPYC).", "Our DFT code, r²SCAN DFPT permittivity and Born charges with their ground state (4 atoms, 75 k-points): 2.5 min on 4 vCPUs (AMD EPYC).", "Our DFT code, r²SCAN DFPT Γ-point phonons with their ground state (4 atoms, 75 k-points): 6.7 min on 4 vCPUs (AMD EPYC).", "pydefect, finite-size charge corrections, 15 runs: 2 to 3 s each on 4 vCPUs, summing to 33 s.", "Its runs, timed or not, include those on the perfect crystal, and any on an element, but not those behind its hull of competing phases."]}}